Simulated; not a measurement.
{"formula": "ScIrIn2", "space_group": "Cmcm", "property": "Mössbauer parameters", "of": {"nucleus": "193Ir"}, "method": {"name": "r²SCAN", "program": "dft", "known_error": "These runs use's own PAW data, which differ from the ground state's."}, "notes": ["Spin–orbit coupling is left out, which can move the gradients at and beside Ir and In. In our tests it moved some heavy elements' by next to nothing, and Bi's in Bi₂Se₃ by over half.", "Where the asymmetry is near 1, the signs and Vzz's axis say little."], "values": {"sites": {"Ir": {"isomer_shift_mm_per_s": 0.47, "quadrupole_splitting_mm_per_s": -2.26, "Vzz_1e21_V_per_m2": -13.3, "asymmetry": 0.82, "Vzz_axis": "along c"}}}, "structure": {"cell": {"a": 3.843, "b": 9.914, "c": 8.598}, "sites": [["Sc", "4c", 0, 0.0726, 0.25], ["Ir", "4c", 0, 0.7642, 0.25], ["In", "8f", 0, 0.36, 0.0467]], "relaxed_in": "r²SCAN", "starting_structure": "a guess, made by putting other elements into a known structure and scaling its cell"}, "ground_state": {"method": "r²SCAN", "program": "dft", "energy_above_hull_meV_per_atom": 31, "magnetic_order": "none"}, "notes_on_the_results": {"notes": ["The parameters are for atoms at rest. Velocities are for the γ ray of 73 keV. The splitting has the sign of eQVzz, for the ground level's tabulated quadrupole moment Q of +751 mb (Stone, IAEA, INDC(NDS)-0833, 2021).", "By Löwdin's projections in the DFT code, Ir's d orbitals hold 8.22 electrons, and dxy + dx²−y² − (dxz + dyz)/2 − dz² is +0.07, with z along the axis of Vzz. These counts move charge from anions to cations, so they compare only between sites with like neighbours, and to about 0.03 electron. A positive imbalance makes Vzz more positive, but uneven p orbitals, which aren't counted, often outweigh it.", "The isomer shift is against Ir metal, from the density at the nucleus by a straight line that is fitted to the measured shifts of 7 sites. So few sites make the known error itself unsure, and five of them are complex ions, which we calculated in salts of our own choice."]}, "run_times": {"this_property": ["r²SCAN single point with electric field gradients (8 atoms, 2,520 k-points): 2.8 min on 4 vCPUs (Intel Xeon).", "r²SCAN single point with electric field gradients on a coarser k-mesh as a check (8 atoms, 1,176 k-points): 79 s on 4 vCPUs (Intel Xeon).", "r²SCAN single point (8 atoms, 600 k-points): 27 s on 4 vCPUs (AMD EPYC).", "Together these used 18 vCPU-minutes."]}}